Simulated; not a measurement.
{"formula": "LaPd2Au", "space_group": "P4/mmm", "property": "orbital make-up of the electronic states", "method": {"name": "r²SCAN, with Löwdin's projections of the states", "program": "our DFT code", "known_error": "In our tests on 61 crystals, our DFT code and VASP agreed within 0.05 eV on a centre and 1 point on a share nine times in ten, but another choice of orbitals often changes a share by 10 to 60% of itself, and typically moves a centre by 0.1 eV, or by 0.3 for an early metal's d and 0.7 for a metal's p."}, "notes": ["Our DFT code projects the states on free atoms' orbitals, made orthogonal by Löwdin's method, and our own script averages over energy, so counts and shares are approximate.", "A shell's centre is the mean energy of the middle 80% of its filled states, over all its element's atoms, and its marks are the means around their 10% and 90% points. Its count includes its share of the bonds, so a formally empty shell has one too.", "Energies are from the Fermi level, and states are counted down to −12 eV, or −17 for La 5d. A shell may have gaps between its marks, so its centre is a mean and needn't be a level. Weight in a distant band can pull a mark far out, and the centre too.", "Densities of states are of both spins, and are converged to about 5%, except beside narrow peaks and in dips. Those at the Fermi level are averaged over about 0.1 eV, so beside a steep edge they take in its tail.", "The d shell of La is wide enough to take in part of the neighbours' states, so its weight in the filled states and at the Fermi level can be too high.", "The f shell of La is empty in the free atom, so its count is mixed in from other states, and its weight in the filled states and at the Fermi level depends much on the projection.", "These states are calculated without spin–orbit coupling, which would split Au 5d."], "caution": "Some of these results are doubtful; see the notes after them.", "values": {"filled_shells": {"La 5d": {"electrons_per_atom": 2.2, "centre_eV": -3.89, "lower_mark_eV": -6.1, "upper_mark_eV": -1.1}, "La 4f": {"electrons_per_atom": 0.2, "centre_eV": -3.38, "lower_mark_eV": -5.6, "upper_mark_eV": -1.0}, "Pd 4d": {"electrons_per_atom": 9.3, "centre_eV": -3.5, "lower_mark_eV": -5.1, "upper_mark_eV": -2.4}, "Au 5d": {"electrons_per_atom": 9.6, "centre_eV": -5.35, "lower_mark_eV": -6.0, "upper_mark_eV": -3.5}}, "states_at_the_fermi_level_per_eV_per_atom": 0.23, "mean_states_per_eV_per_atom_in_ranges_from_the_fermi_level": {"−1.5 to 0 eV": 0.19, "−0.3 to 0 eV": 0.19, "0 to 0.3 eV": 0.27, "0 to 1.5 eV": 0.82}, "shares_at_the_fermi_level_percent": {"Pd 4d": 22, "La 5d": 22, "Au 5d": 4, "La 4f": 4, "the rest": 47}, "states_at_the_fermi_level_per_eV_per_atom_of_its_element": {"La 5d": 0.2, "La 4f": 0.034, "Pd 4d": 0.1, "Au 5d": 0.039}}, "structure": {"cell": {"a": 4.349, "c": 4.133}, "sites": [["La", "1a", 0, 0, 0], ["Pd", "2e", 0, 0.5, 0.5], ["Au", "1c", 0.5, 0.5, 0]], "relaxed_in": "r²SCAN", "starting_structure": "a calculated one from the Alexandria database"}, "ground_state": {"method": "r²SCAN", "program": "our DFT code", "energy_above_hull_meV_per_atom": 76, "magnetic_order": "none"}, "notes_on_the_results": {"notes": ["Within 1.5 eV of the Fermi level the density of states, per eV and atom and averaged over about 0.1 eV, is highest (1.36) at +1.40 eV. Within 1.5 eV of the Fermi level it is lowest (0.13) at −0.50 eV.", "The rest of the states lies in shells that aren't named, such as most elements' outer s, or in no orbital, as between the atoms. At the Fermi level it is so large that the named shells are a poor description. Most metals' empty p shells aren't projected on, so their neighbours' counts and shares take in part of that weight.", "The remaining notes are on the crystal's structure and ground state.", "Another structure of this formula, one from Alexandria in space group Pmma, lies 54 meV per atom below the crystal."]}, "run_times": {"this_property": ["Our DFT code, r²SCAN single point with density of states (4 atoms, 576 k-points, 3,600-point k-mesh for the density of states): 21 s on 4 vCPUs (AMD EPYC)."]}}